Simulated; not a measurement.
{"series": "Core levels after adsorption of CF3COOH on hydroxylated SiO₂", "what_changes": "its form and face", "about": "These values are gathered from the members' own records, and the series may have further members that aren't given here. A pair of members is compared in the methods that have both. The methods disagree on it if two put it in opposite orders, each by more than any stated margin, and it's otherwise too close to tell if one is within that margin. Signs are counted likewise. A percentage is null where the mean size is within the margin. Agreement between methods doesn't show that they're right.", "quantities": [{"quantity": "F 1s binding energy from the clean face's vacuum level, in eV", "methods_and_checks": ["Plane-wave PAW DFT in VASP 6.6.1, as the difference of total energies with and without a core hole, corrected on a surface for the hole's periodic images. Each functional takes the same structure, which r²SCAN+rVV10 in our DFT code relaxed, mostly from a learned potential's proposal. Each element's binding energies are tied to one measured line, so the functionals' agreement on their size shows little, and it's their changes between members that test them. The runs have a frozen core, and on our test molecules r²SCAN's 2p shifts of Al, Si, P and S were on average 6 to 7% larger than all-electron PySCF's, by up to 0.6 eV, and some metals' were off by as large a share or more. A small shift whose initial- and final-state parts nearly cancel can be off by a larger one. A member with unlike atoms of an element gives the sort that its note names. Unless the quantity names an element, that atom can be of another element from one member to the next, as the one that binds comes first. Outside metals each face has its own zero, its vacuum level, so a change of binding energy between faces includes that of their potentials, and spectra wouldn't show it as it stands. Members can differ in their site and coverage, and their own records have the known errors."], "members": [{"member": "α-cristobalite SiO₂(101) with 4.9 single silanols per nm²", "note": "1s of F in CF3COOH (which has no bond to the surface), bonded to C; its sort is unchecked against measurements", "r²SCAN": 694.18, "HSE06": 694.23, "PBEsol": 694.09}, {"member": "amorphous SiO₂ with 4.1 OH per nm²", "note": "1s of F in CF3COOH (which has no bond to the surface), bonded to C; its sort is unchecked against measurements", "r²SCAN": 693.79, "HSE06": 693.83, "PBEsol": 693.7}], "agreement": {"margin": 0.1, "all methods": {"on_each_member's_sign": {"agree": 2, "disagree": 0}, "on_each_pair's_order": {"agree": 1, "disagree": 0}}, "HSE06 against r²SCAN": {"on_each_member's_sign": {"agree": 2, "disagree": 0}, "on_each_pair's_order": {"agree": 1, "disagree": 0}, "mean_difference": 0.045, "mean_absolute_difference_as_percent_of_the_mean_size": 0.0, "mean_absolute_difference_in_changes_between_members_as_percent_of_their_mean_size": 2.6}, "PBEsol against r²SCAN": {"on_each_member's_sign": {"agree": 2, "disagree": 0}, "on_each_pair's_order": {"agree": 1, "disagree": 0}, "mean_difference": -0.09, "mean_absolute_difference_as_percent_of_the_mean_size": 0.0, "mean_absolute_difference_in_changes_between_members_as_percent_of_their_mean_size": 0.0}}}, {"quantity": "shift from free CF3COOH's F bonded to C, in eV", "methods_and_checks": ["Plane-wave PAW DFT in VASP 6.6.1, as the difference of total energies with and without a core hole, corrected on a surface for the hole's periodic images. Each functional takes the same structure, which r²SCAN+rVV10 in our DFT code relaxed, mostly from a learned potential's proposal. Each element's binding energies are tied to one measured line, so the functionals' agreement on their size shows little, and it's their changes between members that test them. The runs have a frozen core, and on our test molecules r²SCAN's 2p shifts of Al, Si, P and S were on average 6 to 7% larger than all-electron PySCF's, by up to 0.6 eV, and some metals' were off by as large a share or more. A small shift whose initial- and final-state parts nearly cancel can be off by a larger one. A member with unlike atoms of an element gives the sort that its note names. Unless the quantity names an element, that atom can be of another element from one member to the next, as the one that binds comes first. Outside metals each face has its own zero, its vacuum level, so a change of binding energy between faces includes that of their potentials, and spectra wouldn't show it as it stands. Members can differ in their site and coverage, and their own records have the known errors."], "members": [{"member": "α-cristobalite SiO₂(101) with 4.9 single silanols per nm²", "note": "1s of F in CF3COOH (which has no bond to the surface), bonded to C; counted from free CF3COOH's F bonded to C; its sort is unchecked against measurements", "r²SCAN": -0.39, "HSE06": -0.39, "PBEsol": -0.44}, {"member": "amorphous SiO₂ with 4.1 OH per nm²", "note": "1s of F in CF3COOH (which has no bond to the surface), bonded to C; counted from free CF3COOH's F bonded to C; its sort is unchecked against measurements", "r²SCAN": -0.78, "HSE06": -0.79, "PBEsol": -0.84}], "agreement": {"margin": 0.1, "all methods": {"on_each_member's_sign": {"agree": 2, "disagree": 0}, "on_each_pair's_order": {"agree": 1, "disagree": 0}}, "HSE06 against r²SCAN": {"on_each_member's_sign": {"agree": 2, "disagree": 0}, "on_each_pair's_order": {"agree": 1, "disagree": 0}, "mean_difference": -0.005, "mean_absolute_difference_as_percent_of_the_mean_size": 0.9, "mean_absolute_difference_in_changes_between_members_as_percent_of_their_mean_size": 2.6}, "PBEsol against r²SCAN": {"on_each_member's_sign": {"agree": 2, "disagree": 0}, "on_each_pair's_order": {"agree": 1, "disagree": 0}, "mean_difference": -0.055, "mean_absolute_difference_as_percent_of_the_mean_size": 9.4, "mean_absolute_difference_in_changes_between_members_as_percent_of_their_mean_size": 2.6}}}, {"quantity": "O 1s binding energy from the clean face's vacuum level, in eV", "methods_and_checks": ["Plane-wave PAW DFT in VASP 6.6.1, as the difference of total energies with and without a core hole, corrected on a surface for the hole's periodic images. Each functional takes the same structure, which r²SCAN+rVV10 in our DFT code relaxed, mostly from a learned potential's proposal. Each element's binding energies are tied to one measured line, so the functionals' agreement on their size shows little, and it's their changes between members that test them. The runs have a frozen core, and on our test molecules r²SCAN's 2p shifts of Al, Si, P and S were on average 6 to 7% larger than all-electron PySCF's, by up to 0.6 eV, and some metals' were off by as large a share or more. A small shift whose initial- and final-state parts nearly cancel can be off by a larger one. A member with unlike atoms of an element gives the sort that its note names. Unless the quantity names an element, that atom can be of another element from one member to the next, as the one that binds comes first. Outside metals each face has its own zero, its vacuum level, so a change of binding energy between faces includes that of their potentials, and spectra wouldn't show it as it stands. Members can differ in their site and coverage, and their own records have the known errors."], "members": [{"member": "α-cristobalite SiO₂(101) with 4.9 single silanols per nm²", "note": "1s of O in CF3COOH (which has no bond to the surface), bonded to C; its sort is unchecked against measurements", "r²SCAN": 538.9, "HSE06": 538.9, "PBEsol": 538.89}, {"member": "amorphous SiO₂ with 4.1 OH per nm²", "note": "1s of O in CF3COOH (which has no bond to the surface), bonded to H and C; its sort is unchecked against measurements", "r²SCAN": 540.12, "HSE06": 540.13, "PBEsol": 540.0}]}, {"quantity": "shift from free CF3COOH's O bonded to C, in eV", "methods_and_checks": ["Plane-wave PAW DFT in VASP 6.6.1, as the difference of total energies with and without a core hole, corrected on a surface for the hole's periodic images. Each functional takes the same structure, which r²SCAN+rVV10 in our DFT code relaxed, mostly from a learned potential's proposal. Each element's binding energies are tied to one measured line, so the functionals' agreement on their size shows little, and it's their changes between members that test them. The runs have a frozen core, and on our test molecules r²SCAN's 2p shifts of Al, Si, P and S were on average 6 to 7% larger than all-electron PySCF's, by up to 0.6 eV, and some metals' were off by as large a share or more. A small shift whose initial- and final-state parts nearly cancel can be off by a larger one. A member with unlike atoms of an element gives the sort that its note names. Unless the quantity names an element, that atom can be of another element from one member to the next, as the one that binds comes first. Outside metals each face has its own zero, its vacuum level, so a change of binding energy between faces includes that of their potentials, and spectra wouldn't show it as it stands. Members can differ in their site and coverage, and their own records have the known errors."], "members": [{"member": "α-cristobalite SiO₂(101) with 4.9 single silanols per nm²", "note": "1s of O in CF3COOH (which has no bond to the surface), bonded to C; counted from free CF3COOH's O bonded to C; its sort is unchecked against measurements", "r²SCAN": -0.56, "HSE06": -0.59, "PBEsol": -0.59}, {"member": "amorphous SiO₂ with 4.1 OH per nm²", "note": "1s of O in CF3COOH (which has no bond to the surface), bonded to C; counted from free CF3COOH's O bonded to C; its sort is unchecked against measurements", "r²SCAN": -0.69, "HSE06": -0.71, "PBEsol": -0.75}], "agreement": {"margin": 0.1, "all methods": {"on_each_member's_sign": {"agree": 2, "disagree": 0}, "on_each_pair's_order": {"agree": 1, "disagree": 0}}, "HSE06 against r²SCAN": {"on_each_member's_sign": {"agree": 2, "disagree": 0}, "on_each_pair's_order": {"agree": 1, "disagree": 0}, "mean_difference": -0.025, "mean_absolute_difference_as_percent_of_the_mean_size": 4.0, "mean_absolute_difference_in_changes_between_members_as_percent_of_their_mean_size": 7.7}, "PBEsol against r²SCAN": {"on_each_member's_sign": {"agree": 2, "disagree": 0}, "on_each_pair's_order": {"agree": 1, "disagree": 0}, "mean_difference": -0.045, "mean_absolute_difference_as_percent_of_the_mean_size": 7.2, "mean_absolute_difference_in_changes_between_members_as_percent_of_their_mean_size": 23.1}}}, {"quantity": "C 1s binding energy from the clean face's vacuum level, in eV", "methods_and_checks": ["Plane-wave PAW DFT in VASP 6.6.1, as the difference of total energies with and without a core hole, corrected on a surface for the hole's periodic images. Each functional takes the same structure, which r²SCAN+rVV10 in our DFT code relaxed, mostly from a learned potential's proposal. Each element's binding energies are tied to one measured line, so the functionals' agreement on their size shows little, and it's their changes between members that test them. The runs have a frozen core, and on our test molecules r²SCAN's 2p shifts of Al, Si, P and S were on average 6 to 7% larger than all-electron PySCF's, by up to 0.6 eV, and some metals' were off by as large a share or more. A small shift whose initial- and final-state parts nearly cancel can be off by a larger one. A member with unlike atoms of an element gives the sort that its note names. Unless the quantity names an element, that atom can be of another element from one member to the next, as the one that binds comes first. Outside metals each face has its own zero, its vacuum level, so a change of binding energy between faces includes that of their potentials, and spectra wouldn't show it as it stands. Members can differ in their site and coverage, and their own records have the known errors."], "members": [{"member": "α-cristobalite SiO₂(101) with 4.9 single silanols per nm²", "note": "1s of C in CF3COOH (which has no bond to the surface), bonded to 2 O and C; its own record has a doubt; its sort is unchecked against measurements. Its energy was slow to settle, probably as electrons drifted into a level that the hole pulls down, so every functional's value may include some or all of that transfer.", "HSE06": 296.15, "PBEsol": 295.64}, {"member": "amorphous SiO₂ with 4.1 OH per nm²", "note": "1s of C in CF3COOH (which has no bond to the surface), bonded to 3 F and C; its sort is unchecked against measurements", "r²SCAN": 298.27, "HSE06": 298.52, "PBEsol": 297.99}]}, {"quantity": "shift from free CF3COOH's C bonded to 2 O and C, in eV", "methods_and_checks": ["Plane-wave PAW DFT in VASP 6.6.1, as the difference of total energies with and without a core hole, corrected on a surface for the hole's periodic images. Each functional takes the same structure, which r²SCAN+rVV10 in our DFT code relaxed, mostly from a learned potential's proposal. Each element's binding energies are tied to one measured line, so the functionals' agreement on their size shows little, and it's their changes between members that test them. The runs have a frozen core, and on our test molecules r²SCAN's 2p shifts of Al, Si, P and S were on average 6 to 7% larger than all-electron PySCF's, by up to 0.6 eV, and some metals' were off by as large a share or more. A small shift whose initial- and final-state parts nearly cancel can be off by a larger one. A member with unlike atoms of an element gives the sort that its note names. Unless the quantity names an element, that atom can be of another element from one member to the next, as the one that binds comes first. Outside metals each face has its own zero, its vacuum level, so a change of binding energy between faces includes that of their potentials, and spectra wouldn't show it as it stands. Members can differ in their site and coverage, and their own records have the known errors."], "members": [{"member": "α-cristobalite SiO₂(101) with 4.9 single silanols per nm²", "note": "1s of C in CF3COOH (which has no bond to the surface), bonded to 2 O and C; counted from free CF3COOH's C bonded to 2 O and C; its own record has a doubt; its sort is unchecked against measurements. Its energy was slow to settle, probably as electrons drifted into a level that the hole pulls down, so every functional's value may include some or all of that transfer.", "HSE06": -0.5, "PBEsol": -0.6}, {"member": "amorphous SiO₂ with 4.1 OH per nm²", "note": "1s of C in CF3COOH (which has no bond to the surface), bonded to 2 O and C; counted from free CF3COOH's C bonded to 2 O and C; its sort is unchecked against measurements", "r²SCAN": -0.68, "HSE06": -0.66, "PBEsol": -0.75}]}, {"quantity": "shift from free CF3COOH's O bonded to H and C, in eV", "methods_and_checks": ["Plane-wave PAW DFT in VASP 6.6.1, as the difference of total energies with and without a core hole, corrected on a surface for the hole's periodic images. Each functional takes the same structure, which r²SCAN+rVV10 in our DFT code relaxed, mostly from a learned potential's proposal. Each element's binding energies are tied to one measured line, so the functionals' agreement on their size shows little, and it's their changes between members that test them. The runs have a frozen core, and on our test molecules r²SCAN's 2p shifts of Al, Si, P and S were on average 6 to 7% larger than all-electron PySCF's, by up to 0.6 eV, and some metals' were off by as large a share or more. A small shift whose initial- and final-state parts nearly cancel can be off by a larger one. A member with unlike atoms of an element gives the sort that its note names. Unless the quantity names an element, that atom can be of another element from one member to the next, as the one that binds comes first. Outside metals each face has its own zero, its vacuum level, so a change of binding energy between faces includes that of their potentials, and spectra wouldn't show it as it stands. Members can differ in their site and coverage, and their own records have the known errors."], "members": [{"member": "α-cristobalite SiO₂(101) with 4.9 single silanols per nm²", "note": "1s of O in CF3COOH (which has no bond to the surface), bonded to H and C; counted from free CF3COOH's O bonded to H and C; its sort is unchecked against measurements", "r²SCAN": -1.21, "HSE06": -1.21, "PBEsol": -1.25}, {"member": "amorphous SiO₂ with 4.1 OH per nm²", "note": "1s of O in CF3COOH (which has no bond to the surface), bonded to H and C; counted from free CF3COOH's O bonded to H and C; its sort is unchecked against measurements", "r²SCAN": -1.25, "HSE06": -1.25, "PBEsol": -1.32}], "agreement": {"margin": 0.1, "all methods": {"on_each_member's_sign": {"agree": 2, "disagree": 0}, "on_each_pair's_order": {"agree": 0, "disagree": 0, "too_close_to_tell": 1}}, "HSE06 against r²SCAN": {"on_each_member's_sign": {"agree": 2, "disagree": 0}, "on_each_pair's_order": {"agree": 0, "disagree": 0, "too_close_to_tell": 1}, "mean_difference": 0.0, "mean_absolute_difference_as_percent_of_the_mean_size": 0.0, "mean_absolute_difference_in_changes_between_members_as_percent_of_their_mean_size": null}, "PBEsol against r²SCAN": {"on_each_member's_sign": {"agree": 2, "disagree": 0}, "on_each_pair's_order": {"agree": 0, "disagree": 0, "too_close_to_tell": 1}, "mean_difference": -0.055, "mean_absolute_difference_as_percent_of_the_mean_size": 4.5, "mean_absolute_difference_in_changes_between_members_as_percent_of_their_mean_size": null}}}, {"quantity": "shift from free CF3COOH's C bonded to 3 F and C, in eV", "methods_and_checks": ["Plane-wave PAW DFT in VASP 6.6.1, as the difference of total energies with and without a core hole, corrected on a surface for the hole's periodic images. Each functional takes the same structure, which r²SCAN+rVV10 in our DFT code relaxed, mostly from a learned potential's proposal. Each element's binding energies are tied to one measured line, so the functionals' agreement on their size shows little, and it's their changes between members that test them. The runs have a frozen core, and on our test molecules r²SCAN's 2p shifts of Al, Si, P and S were on average 6 to 7% larger than all-electron PySCF's, by up to 0.6 eV, and some metals' were off by as large a share or more. A small shift whose initial- and final-state parts nearly cancel can be off by a larger one. A member with unlike atoms of an element gives the sort that its note names. Unless the quantity names an element, that atom can be of another element from one member to the next, as the one that binds comes first. Outside metals each face has its own zero, its vacuum level, so a change of binding energy between faces includes that of their potentials, and spectra wouldn't show it as it stands. Members can differ in their site and coverage, and their own records have the known errors."], "members": [{"member": "α-cristobalite SiO₂(101) with 4.9 single silanols per nm²", "note": "1s of C in CF3COOH (which has no bond to the surface), bonded to 3 F and C; counted from free CF3COOH's C bonded to 3 F and C; its sort is unchecked against measurements", "r²SCAN": -0.5, "HSE06": -0.48}, {"member": "amorphous SiO₂ with 4.1 OH per nm²", "note": "1s of C in CF3COOH (which has no bond to the surface), bonded to 3 F and C; counted from free CF3COOH's C bonded to 3 F and C; its sort is unchecked against measurements", "r²SCAN": -0.87, "HSE06": -0.86, "PBEsol": -0.93}]}]}